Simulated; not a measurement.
{"formula": "KTl3Sb2Se6", "space_group": "C2/m", "property": "electric field gradients and quadrupole couplings", "method": {"name": "r²SCAN+rVV10", "program": "dft", "known_error": "In our tests on 74 crystals, 83 quadrupole couplings of various elements lay typically 10% from the measured ones, and within 25% four times in five, though small ones can be far off."}, "notes": ["The gradients are for atoms at rest. Vzz is the tensor's principal value of largest size. A coupling is the size of eQVzz/h, for the isotope's tabulated quadrupole moment Q (Stone, IAEA, INDC(NDS)-0833, 2021). A site's number counts its element's sites in the structure's order.", "Spin–orbit coupling is left out, which can move the gradients at and beside Tl and Sb. In our tests it moved some heavy elements' by next to nothing, and Bi's in Bi₂Se₃ by over half.", "We haven't compared a gradient at Tl1 and Tl2 with measurement, so the known error doesn't cover it."], "caution": "The crystal's structure or ground state is in some doubt; see the notes after the results.", "values": {"sites": {"K": {"Vzz_1e21_V_per_m2": -2.08, "asymmetry": 0.43, "isotope": "39K", "quadrupole_coupling_size_MHz": 3.03, "highest_NQR_line_MHz": 1.56}, "Tl1": {"Vzz_1e21_V_per_m2": -18.0, "asymmetry": 0.06}, "Tl2": {"Vzz_1e21_V_per_m2": -10.5, "asymmetry": 0.73}, "Sb": {"Vzz_1e21_V_per_m2": -11.7, "asymmetry": 0.07, "Vzz_axis": "at 13° to its shortest bond (to Se)", "isotope": "121Sb", "quadrupole_coupling_size_MHz": 153, "highest_NQR_line_MHz": 45.9}, "Se1": {"Vzz_1e21_V_per_m2": 16.0, "asymmetry": 0.24}, "Se2": {"Vzz_1e21_V_per_m2": -18.1, "asymmetry": 0.38}, "Se3": {"Vzz_1e21_V_per_m2": 24.6, "asymmetry": 0.14}}}, "structure": {"cell": {"a": 18.312, "b": 4.188, "c": 8.97, "beta": 98.57}, "sites": [["K", "2a", 0, 0, 0], ["Tl", "2c", 0, 0, 0.5], ["Tl", "4i", 0.3427, 0, 0.1563], ["Sb", "4i", 0.3315, 0, 0.6555], ["Se", "4i", 0.1516, 0, 0.5763], ["Se", "4i", 0.177, 0, 0.1393], ["Se", "4i", 0.4763, 0, 0.718]], "relaxed_in": "r²SCAN+rVV10", "starting_structure": "a calculated one from the Alexandria database"}, "ground_state": {"method": "r²SCAN+rVV10", "program": "dft", "energy_above_hull_meV_per_atom": 24, "magnetic_order": "none"}, "notes_on_the_results": {"notes": ["By Löwdin's projections, Sb's p orbital along the axis of Vzz holds 0.87 electrons, and the two across it 0.80 each on average. These counts move charge from anions to cations, so they compare only between sites with like neighbours, and to about 0.03 electron. In our tests an imbalance of under 0.2 electron followed the gradient poorly.", "The remaining notes are on the crystal's structure and ground state.", "In r²SCAN+rVV10, a gap as narrow as this crystal's is often half the real one, or less."]}, "run_times": {"this_property": ["r²SCAN+rVV10 single point with electric field gradients (12 atoms, 120 k-points): 13 s on 16 vCPUs (Intel Xeon).", "r²SCAN+rVV10 single point (12 atoms, 120 k-points): 21 s on 16 vCPUs (Intel Xeon).", "Together these used 9.1 vCPU-minutes."]}}